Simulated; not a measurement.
{"formula": "Co2ZrGa", "space_group": "Fm-3m", "property": "magnetic ground state among collinear orders", "method": {"name": "r²SCAN", "program": "dft", "known_error": "On metals of V to Ni other than oxides and halides in our tests, it told rightly whether a magnet has a net moment or is an antiferromagnet in 82 of 96, made strong magnets' net moments 14% too large on average, and gave moments to 13 of 22 that have no magnetic order. Its competing phases and elements may have used one too. Put on one zero, their energies agreed within 0.13 meV per atom in nine of ten, but about one magnetic run in fifty ended in another state."}, "notes": ["The moments are spins alone, and a site's is that within a sphere whose radius is about 0.4 of its atom's shortest bond.", "Plain r²SCAN's moments in the antiferromagnetic metals that we tested were about right where the measured ones are large, but 1 to 2 μB too high where those are about 2 μB or less. Plain r²SCAN also gives moments, small or large, to many metals that have no magnetic order."], "caution": "Some of these results are doubtful; see the notes after them.", "structure": {"cell": {"a": 6.067}, "sites": [["Co", "8c", 0.25, 0.25, 0.25], ["Zr", "4a", 0, 0, 0], ["Ga", "4b", 0.5, 0.5, 0.5]], "relaxed_in": "r²SCAN", "starting_structure": "a calculated one from the Materials Project"}, "values": {"magnetic_order": "antiferromagnetic", "kind_of_order_is_decided_in_this_method": true, "net_moment_μB_per_formula_unit": 0.0, "site_moments_μB": {"Co": [1.29, -1.29]}, "list_of_orders": [{"order": "the ground state's order (spins opposed in 1/3 of the Co–Co pairs at 3.01 Å)", "energy_meV_per_magnetic_atom": -55}, {"order": "parallel spins (0.8 μB on Co)", "energy_meV_per_magnetic_atom": 0}, {"order": "spins opposed in half of the Co–Co pairs at 3.01 Å", "energy_meV_per_magnetic_atom": 12.9}, {"order": "spins opposed in 2/3 of the Co–Co pairs at 3.01 Å", "energy_meV_per_magnetic_atom": 62}, {"order": "spins opposed in all of the Co–Co pairs at 3.01 Å (0.8 μB on Co)", "energy_meV_per_magnetic_atom": 156}]}, "ground_state": {"method": "r²SCAN", "program": "dft", "energy_above_hull_meV_per_atom": 0}, "notes_on_the_results": {"notes": ["By their coarse meshes of k-points, the list's energies can be several meV off.", "Spins are opposed in 1/3 of the Co–Co pairs at 3.03 Å and in 2/3 at 4.29 Å. The spins form alternating (100) layers, 3.0 Å apart.", "This is the lowest state found from seven collinear starts. The list's distances and energies, per Co, are from rougher runs with fewer k-points, on the structure relaxed from parallel spins. With the two compared states relaxed and with the full k-points, this state lies 71 meV per Co below parallel spins. The list leaves out further states, from +56 up.", "In its magnetic order, a distortion strains the crystal by up to 2.3%, which is averaged out in the structure that is given."]}}